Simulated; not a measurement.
{"formula": "LaCoCuGe2", "space_group": "I-4m2", "property": "magnetic moments under pressure", "method": {"name": "r²SCAN, from cells of slightly less and more volume with the shape and atoms relaxed, at 0 K", "program": "dft", "known_error": "In our tests of r²SCAN on three strongly magnetic metals, the net moment's fall with pressure was within 12% of the measured one in two of them, but three times too small in YFe₂, and in 29 crystals whose d ln m/d ln V was 1 or more, another meta-GGA found no magnetic order in half, and typically differed by a factor of two in the rest."}, "notes": ["The remaining notes are on the crystal's structure and ground state.", "r²SCAN puts the magnetic metals Cr, Fe and Co too low in energy beside many of their compounds, so one that has been made can seem unstable, most of all where that element is among its competing phases.", "r²SCAN can give a metal moments that are too large, or that the real one lacks, and can choose the wrong order."], "caution": "The crystal's structure or ground state is in some doubt; see the notes after the results.", "structure": {"cell": {"a": 4.187, "c": 10.221}, "sites": [["La", "2a", 0, 0, 0], ["Co", "2c", 0, 0.5, 0.25], ["Cu", "2d", 0, 0.5, 0.75], ["Ge", "4e", 0, 0, 0.3722]], "relaxed_in": "r²SCAN", "starting_structure": "a calculated one from the Alexandria database"}, "values": {"log_moment_slope_with_log_volume": 0.59, "hydrostatic_bulk_modulus_GPa": 103}, "ground_state": {"method": "r²SCAN", "program": "dft", "energy_above_hull_meV_per_atom": 20, "magnetic_order": "ferromagnetic", "kind_of_order_is_decided_in_this_method": false}, "notes_on_the_results": {"notes": ["With 2% less and more volume (steps of 0.02 in ln V), and the shape and atoms relaxed, in the same magnetic order, the pressure changes by +2.14 and −1.96 GPa, which is a bulk modulus of 103 GPa. Each 1% of volume changes a by 0.34% and c by 0.33%.", "The integral of the spin density's size, which is 0.41 μB per atom, changes by −1.22% when squeezed and by +1.13% when stretched, so d ln m/d ln V is 0.59. The net moment changes by −0.016 and +0.015 μB per formula unit.", "The remaining notes are on the crystal's structure and ground state.", "The magnetic order is undecided, since the lowest states are too close to rank with confidence."]}, "run_times": {"this_property": ["r²SCAN relaxation in a fixed cell, 5 runs (5 atoms, 972 k-points, spin-polarised): from 13 s (1 step) to 28 s (2 steps) on 16 vCPUs (Intel Xeon), summing to 1.9 min."]}}